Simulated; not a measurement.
{"formula": "Ba2SiPo2S2", "space_group": "P2_1/m", "property": "effective masses", "method": {"name": "r²SCAN+rVV10 without spin–orbit coupling or phonons, as the bare bands' conductivity masses, averaged over each edge's carriers at 300 K", "program": "The DFT code and BoltzTraP2 26.3.1", "known_error": "Without spin–orbit coupling, masses in compounds of Tl, Pb, Bi, Po or At can be far off, and in our tests on two lead chalcogenides were about four times the measured ones or more."}, "notes": ["A carrier's mass is the harmonic mean over directions.", "The distance to the next band is the least at one k-point, among the states within 0.1 eV of the edge.", "Spin–orbit coupling on its heavy atoms can change the masses markedly.", "Coordinates of k are in the reciprocal axes of the conventional cell.", "The remaining notes are on the crystal's structure and ground state.", "Nearly all the compounds of Po from which the hull is built are copies of like elements' compounds, so a missing competing phase is likelier than usual.", "Without spin–orbit coupling, the gap in r²SCAN+rVV10 of a compound of Pb, Bi or Po can be far wider than the real one, as it is in PbTe and Bi₂Te₃.", "With spin–orbit coupling a gap in r²SCAN+rVV10 is usually too narrow, so it needn't be nearer the real one than the gap without."], "values": {"electron_mass_mₑ": 0.4, "electron_masses_by_direction_mₑ": {"along c": 0.19, "normal to the bc plane": 0.83, "along b": 1.2}, "electron_density_of_states_mass_mₑ": 0.55, "effective_density_of_conduction_states_at_300_K_per_cm3": 1e+19, "conduction_bottom_at": "zone-boundary point k = (0.5, 0, 0)", "distance_to_the_next_conduction_band_eV": 0.48, "hole_mass_mₑ": 0.54, "hole_masses_by_direction_mₑ": {"along b": 0.26, "along c": 1.0, "normal to the bc plane": 1.5}, "hole_density_of_states_mass_mₑ": 0.67, "effective_density_of_valence_states_at_300_K_per_cm3": 1.4e+19, "valence_top_at": "Γ", "distance_to_the_next_valence_band_eV": 0.52}, "structure": {"cell": {"a": 7.353, "b": 7.08, "c": 9.154, "beta": 108.11}, "sites": [["Ba", "2e", 0.2016, 0.25, 0.0517], ["Ba", "2e", 0.2104, 0.25, 0.5509], ["Si", "2e", 0.7923, 0.25, 0.6974], ["Po", "2e", 0.6202, 0.25, 0.402], ["Po", "2e", 0.6169, 0.25, 0.9064], ["S", "4f", 0.0205, 0.5115, 0.2544]], "relaxed_in": "r²SCAN+rVV10", "starting_structure": "a guess, made by putting other elements into another crystal's structure, with its cell estimated from like compounds, by learned potentials and a fit to DFT's volumes"}, "ground_state": {"method": "r²SCAN+rVV10", "program": "dft", "energy_above_hull_meV_per_atom": 0, "magnetic_order": "none"}, "run_times": {"this_property": ["r²SCAN+rVV10 single point with band energies, 6 runs (14 atoms, 24 k-points): from 10 s (bands at 39 k-points) to 88 s (bands at 262 k-points) on 16 vCPUs, summing to 3.9 min.", "BoltzTraP2, band interpolation and Boltzmann transport (14 atoms, 4 bands, 734 irreducible k-points): 16 s on 4 vCPUs (AMD EPYC).", "Together these used 63 vCPU-minutes."]}}